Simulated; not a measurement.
{"property": "migration barrier of a dopant or an impurity", "host": "MoS2", "host_structure": "bulk 2H", "guest": "Mg", "defect": "interstitial Mg", "charge": 2, "unpaired_electrons": 0, "choice_of_charge": "Only this charge was tried. It needn't be the stable one at a given Fermi level.", "definition": "The highest point of the lowest path that was found on which the guest can travel without end in at least one direction, counted from the defect's lowest form (a form is a relaxed local minimum), at a fixed charge and spin. As for diffusion in equilibrium, the path needn't pass through that form, though a guest that starts there has to get out of it first. The guest may take a host atom's site while that atom stays beside it (within 3.3 Å for the lowest form, unless the path has a lower one, and about 4.7 Å on the way, or 0.3 Å more in the larger cell). It leaves out the energy to form the defect, and any trapping at others.", "method": "Plane-wave PAW DFT in our DFT code, on the host's measured lattice (Physical Review B 65, 092105, 2002), with the supercell fixed and all atoms free, but for one far atom in each layer, whose two coordinates along the layer were fixed to keep the layers in register. Forms were relaxed from many starts and joined by climbing-image elastic bands, in r²SCAN at 420 eV, in 72 sites with one mean-value k-point. The search then went on from its low forms and hops in 192 sites with one mean-value k-point. In all it took 50 relaxations and 18 bands in r²SCAN. r²SCAN's barrier is from single points on the deciding structures, at 520 eV with 2×2×2 k-points. HSE06's adds to each of those the change from r²SCAN to HSE06 in the 72-site cell, where both relaxed the forms and the bands. HSE06 had no search of its own. The barrier has no spin polarisation. Single points at 420 eV, with the searches' k-points, then tested the lowest form and the highest saddle against r²SCAN's triplet and, if that lay under 2.5 eV above, against a start with opposite spins. Warnings about magnetism can come from those. A charged cell has a uniform background, and no correction, which would nearly cancel in a barrier. There is no zero-point, thermal, spin–orbit or added dispersion term.", "known_errors": "Against measured barriers of interstitials, r²SCAN missed 13 in covalent semiconductors, mostly silicon, by 0.11 eV on average (at worst 0.75 too low); 5 of H, Li and He in TiO₂, SnO₂ and In₂O₃ by 0.42 eV on average (at worst 1.15 too low); and 10 loosely measured ones, most in nitrides, by 0.43 eV on average (at worst 1.15 too low). HSE06 did about as well. None was of a halogen or in HfO₂, ZrO₂ or Al₂O₃, and a measured barrier can include trapping or be along a harder direction. The search can miss a lower form or path. A second one, with other random starts and twice the effort, moved 3 of 97 barriers by over 0.1 eV. VASP, on the same structures, came within 0.02 eV of 18 r²SCAN barriers of closed-shell defects in hosts with a gap, on average, and 0.11 at worst.", "migration_barrier_eV": {"r2SCAN": 1.08, "HSE06": 1.0}, "r2SCAN_barrier_is_for_travel": "within the (0 0 1) plane", "directions": {"about": "These are r²SCAN's as relaxed, and those by extent count from form A. Directions and planes are in the conventional cell, and stand for their equivalents, which together may span more dimensions than one path does. All but the lowest had a lighter search, and so are upper bounds.", "r2SCAN_barriers_by_extent_of_travel_eV": {"within the (0 0 1) plane": 1.08}}, "path": {"about": "Structures and energies here are r²SCAN's as relaxed, before the final single points, and energies count from form A. A letter stands for all of a form's copies by symmetry, and a hop may be taken either way. Up to five of the lowest forms are listed, with those on the path. Other atoms than those named may lie well off their sites.", "forms": {"A": {"r2SCAN_energy_eV": 0.0, "is": "Mg between the sites. Nearest to the guest are 6 S at 2.46 Å."}, "B": {"r2SCAN_energy_eV": 1.02, "is": "Mg between the sites. Nearest to the guest are 4 S at 2.23 to 2.35 Å."}}, "hops": [{"hop": 1, "between": ["A", "B"], "largest_moves": "Mg by 1.8 Å", "r2SCAN_energies_along_it_eV": [0.0, 0.11, 0.74, 1.08, 1.02], "is_the_highest": true}], "a_sequence_of_hops_that_repeats": [1, 1], "at_the_highest_saddle": "Nearest to the guest are 3 S at 2.23 to 2.30 Å and 1 S at 2.64 Å."}, "r2SCAN_as_relaxed_by_sites_in_the_supercell_eV": {"72": 1.15, "192": 1.08, "72, for the larger cell's form and saddle": 1.14}, "structures": {"about": "The cells are the host's measured ones. The atoms are those within 4.5 Å of the guest, in Å from it, as r²SCAN relaxed them. The saddle needn't lie beside the lowest form.", "space_group": "P6_3/mmc (194)", "conventional_cell_ang": [[3.169, 0.0, 0.0], [-1.585, 2.744, 0.0], [0.0, 0.0, 12.324]], "supercell_ang": [[12.676, 0.0, 0.0], [-6.338, 10.978, 0.0], [0.0, 0.0, 24.648]], "lowest_form": ["Mg 0.00 0.00 0.00", "S 0.00 1.85 1.62", "S 0.00 -1.85 -1.62", "S 1.61 -0.93 1.62", "S 1.61 0.93 -1.62", "S -1.61 0.93 -1.62", "S -1.61 -0.93 1.61", "Mo 1.60 0.92 3.16", "Mo -1.60 0.92 3.16", "Mo 1.60 -0.92 -3.16", "Mo -1.60 -0.92 -3.16", "Mo 0.00 -1.85 3.16", "Mo 0.00 1.84 -3.16", "S 3.17 1.83 1.58", "S -3.17 -1.83 -1.58", "S -3.17 1.83 1.58", "S 3.17 -1.83 -1.58", "S 0.00 3.66 -1.58", "S 0.00 -3.66 1.58"], "highest_saddle": ["Mg 0.00 0.00 0.00", "S 0.00 0.60 -2.15", "S 1.69 -0.50 1.48", "S -1.69 -0.50 1.48", "S 0.00 2.26 1.37", "Mo 0.00 0.45 2.98", "S 1.57 -2.17 -1.89", "S -1.57 -2.17 -1.89", "S 0.00 -3.18 1.40", "S 3.15 0.53 -1.90", "S -3.15 0.53 -1.90", "Mo 1.62 -0.39 -3.52", "Mo -1.62 -0.39 -3.52", "Mo 1.59 -2.31 2.98", "Mo -1.60 -2.31 2.98", "S 1.57 3.28 -1.91", "S -1.57 3.28 -1.91", "S 3.18 2.29 1.37", "S -3.18 2.29 1.37", "Mo 0.00 2.45 -3.53", "Mo 3.21 0.49 2.97", "Mo -3.21 0.49 2.97"]}, "warnings_in_any_run_including_those_set_aside": {"cutoff_below_recommended": "The cutoff of 420 eV is below the recommended 500 eV.", "neb_end_point": "The last end point has a residual force of 0.0692 eV/Å, so the barrier from this end point is underestimated.", "lost_moment": "An atom or the cell lost its initial magnetic moment."}, "run_times": ["a first look at one charge, with several r²SCAN relaxations side by side, in our DFT code (73 atoms): 308 s on 16 vCPUs (AMD EPYC).", "a stretch of the search, which is many r²SCAN relaxations and elastic bands, in our DFT code, 2 runs (73 to 193 atoms): 2,056 to 2,912 s each on 16 vCPUs (AMD EPYC).", "r²SCAN single point, in our DFT code, 2 runs (73 atoms): 21 to 31 s each on 16 vCPUs (AMD EPYC, Intel Xeon).", "r²SCAN single point, at the higher cutoff and on the finer mesh, in our DFT code, 2 runs (193 atoms): 252 to 258 s each on 16 vCPUs (AMD EPYC).", "relaxations in r²SCAN and then in HSE06, in our DFT code (73 atoms): 93 s on 16 vCPUs (AMD EPYC).", "elastic bands in r²SCAN and then in HSE06, with their ends' relaxations, in our DFT code (73 atoms): 285 s on 16 vCPUs (AMD EPYC).", "HSE06 single point, in our DFT code (73 atoms): 62 s on 16 vCPUs (AMD EPYC).", "r²SCAN single points that test a closed shell against spin-polarised states, in our DFT code (193 atoms): 498 s on 16 vCPUs (AMD EPYC).", "r²SCAN and HSE06 single points that test a closed shell against spin-polarised states, in our DFT code, 2 runs (73 atoms): 353 to 377 s each on 16 vCPUs (AMD EPYC)."]}